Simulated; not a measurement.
{"formula": "C26H26N2O3S", "space_group": "P1", "property": "refractive index and optical absorption", "method": {"name": "r²SCAN+rVV10 by independent particles, moved to HSE06's gap, without excitons, local fields, phonons or spin–orbit coupling", "program": "dft", "known_error": "In our tests on three crystals of molecules or rare-gas atoms the refractive index was 6 to 9% too high, partly because their relaxed cells are denser than the measured ones."}, "notes": ["Local fields, which are strong in a molecule or a molecular ion, would lower the index most along its bonds, and can halve the birefringence, though they hardly changed a carbonate's.", "The onsets rest on HSE06's gap, which is too narrow in such crystals, and leave out excitons, which lower a real edge and so take back much of that error, or reverse it. In our two tests, that gap lay 0.3 and 0.4 eV above the measured edge of absorption.", "Coordinates of k are in the reciprocal axes of the conventional cell."], "caution": "The crystal's structure or ground state is in some doubt; see the notes after the results.", "values": {"refractive_index_at_long_wavelengths": 1.98, "electronic_permittivity": 4.11, "refractive_index_at_589_nm": 2.65, "refractive_index_at_589_nm_by_polarisation": {"at 52° from b": 1.71, "at 21° from c": 1.77, "at 30° from a": 4.47}, "birefringence_at_long_wavelengths": 0.897, "birefringence_at_589_nm": 2.76, "abbe_number": null, "onset_of_direct_absorption_at_1_per_μm_eV": 2.3, "onset_above_band_gap_eV": 0.06, "onset_of_direct_absorption_at_10_per_μm_eV": 2.3, "direct_absorption_at_589_nm_per_μm": 0, "efficiency_of_an_ideal_solar_cell_0.5_μm_thick_by_direct_absorption_percent": 5.4}, "structure": {"cell": {"a": 7.67, "b": 8.07, "c": 9.746, "alpha": 67.15, "beta": 72.6, "gamma": 85.22}, "sites": [["C", "1a", 0, 0, 0], ["C", "1a", 0.0213, 0.3618, 0.396], ["C", "1a", 0.1681, 0.9137, 0.0122], ["C", "1a", 0.2974, 0.8718, 0.9009], ["C", "1a", 0.3437, 0.4592, 0.526], ["C", "1a", 0.3816, 0.2758, 0.1315], ["C", "1a", 0.429, 0.6237, 0.4941], ["C", "1a", 0.4432, 0.3249, 0.8528], ["C", "1a", 0.447, 0.3158, 0.5148], ["C", "1a", 0.4632, 0.7865, 0.9236], ["C", "1a", 0.5164, 0.7445, 0.0601], ["C", "1a", 0.585, 0.7392, 0.8049], ["C", "1a", 0.6156, 0.6419, 0.456], ["C", "1a", 0.6402, 0.3294, 0.4746], ["C", "1a", 0.6746, 0.6578, 0.0736], ["C", "1a", 0.6621, 0.1732, 0.9943], ["C", "1a", 0.7264, 0.4947, 0.4466], ["C", "1a", 0.7159, 0.103, 0.1326], ["C", "1a", 0.7496, 0.1825, 0.4638], ["C", "1a", 0.7418, 0.6518, 0.8247], ["C", "1a", 0.7799, 0.1488, 0.8602], ["C", "1a", 0.8808, 0.0224, 0.1328], ["C", "1a", 0.9193, 0.507, 0.4075], ["C", "1a", 0.9368, 0.1983, 0.4249], ["C", "1a", 0.9427, 0.0644, 0.8639], ["C", "1a", 0.9515, 0.5138, 0.9816], ["H", "1a", -0.0114, 0.4349, 0.9092], ["H", "1a", 0.0269, 0.0461, 0.7596], ["H", "1a", 0.0619, 0.6115, 0.9475], ["H", "1a", 0.1688, 0.3727, 0.3654], ["H", "1a", 0.1916, 0.8799, 0.1246], ["H", "1a", 0.1958, 0.4483, 0.5606], ["H", "1a", 0.2771, 0.8993, 0.7884], ["H", "1a", 0.2735, 0.3654, 0.1004], ["H", "1a", 0.3346, 0.419, 0.8632], ["H", "1a", 0.3208, 0.1448, 0.2173], ["H", "1a", 0.3838, 0.1892, 0.5365], ["H", "1a", 0.4347, 0.7792, 0.1565], ["H", "1a", 0.4536, 0.3332, 0.1852], ["H", "1a", 0.3917, 0.2142, 0.8357], ["H", "1a", 0.554, 0.3966, 0.7497], ["H", "1a", 0.5525, 0.7706, 0.6968], ["H", "1a", 0.6263, 0.1105, 0.2392], ["H", "1a", 0.6789, 0.7693, 0.4316], ["H", "1a", 0.6813, 0.0582, 0.4865], ["H", "1a", 0.7202, 0.6231, 0.1758], ["H", "1a", 0.7409, 0.1937, 0.7538], ["H", "1a", 0.8394, 0.6144, 0.7365], ["H", "1a", 0.9229, 0.9736, 0.2384], ["H", "1a", 0.9244, 0.425, 0.1036], ["H", "1a", 0.9861, 0.6315, 0.3873], ["H", "1a", 1.0201, 0.0852, 0.4165], ["O", "1a", 0.144, 0.7347, 0.6515], ["O", "1a", 0.2103, 0.8499, 0.3692], ["O", "1a", 0.4006, 0.949, 0.4871], ["N", "1a", 0.5043, 0.2618, 0.9909], ["N", "1a", 0.7847, 0.6088, 0.9591], ["S", "1a", 0.284, 0.8053, 0.5015]], "relaxed_in": "r²SCAN+rVV10", "starting_structure": "a measured one from the Crystallography Open Database"}, "ground_state": {"method": "r²SCAN+rVV10", "program": "dft", "energy_above_hull_meV_per_atom": 177, "magnetic_order": "none"}, "notes_on_the_results": {"notes": ["Every transition is moved up by 0.51 eV, which makes the least direct gap 2.30 eV, as in HSE06. The band gap in HSE06 is 2.24 eV, and without phonons nothing is absorbed between the two.", "The transition across r²SCAN+rVV10's least direct gap, at a point near k = (0.19, 0.36, 0.3), is allowed: its Kane energy 2|p|²/m is 1.53 eV, as a mean over polarisations.", "Some polarisation reaches 1 per μm at 2.30 eV, and each has done so by 3.15 eV. But they don't all reach it at once until 3.53 eV.", "Up to 9 eV, the mean ε₂, smoothed by 0.1 eV, has 6 peaks, of which the lowest in energy and the most prominent are 14 at 2.3 eV, 6.8 at 4.7 eV, 2.4 at 6.1 eV and 2.1 at 7.6 eV.", "The mean index doesn't rise from 656 nm to 486, where it is 2.33 and 1.17, so it has no Abbe number.", "The mean indices, the absorption, its onsets and the efficiency are from n and k averaged over the three principal polarisations, whose permittivities are the eigenvalues of the complex tensor. The electronic permittivity is the mean of those eigenvalues in the static limit, and so needn't be the mean index squared.", "Sunlight (AM1.5G) offers 10.0 mA/cm² above the band gap of 2.24 eV, of which a film 500 nm thick on a mirror, with no reflection at its front, absorbs 3.1 by direct transitions. With only the radiative loss of a perfect absorber with that gap, a film's efficiency would be 5.4%.", "At photon energies where a polarisation has a negative ε₁ and an ε₂ under 0.05, it reflects light and hardly absorbs it, so its k counts as zero in the absorption, the onsets and the efficiency. That holds for a uniform film, and for these smeared lines, which have no far tails. Lines with tails could absorb much of that light, and so could a film of very fine grains, unless all three ε₁ are negative. Counting that k would raise the efficiency from 5.4 to 14.4%. Part of the solar current comes from photon energies at which a polarisation has a negative ε₁, and a flat face would reflect over 90% of its light. Leaving those k out would lower the efficiency from 5.4 to 3.9%.", "The remaining notes are on the crystal's structure and ground state.", "Its volume ends 6% smaller than in the measured structure from which it began. The calculation leaves out thermal and zero-point expansion.", "In our tests on crystals of molecules, so narrow a gap in r²SCAN+rVV10 was typically 25 to 40% narrower than HSE06's, which may itself be too narrow."]}, "run_times": {"this_property": ["HSE06 single point with band energies (58 atoms, 18 k-points, bands at 7 k-points): 36 s on 32 vCPUs (AMD EPYC).", "r²SCAN+rVV10 single point with independent-particle optics (58 atoms, 36 k-points, 216 bands, k·p interpolation between the k-points): 77 s on 16 vCPUs (AMD EPYC).", "r²SCAN+rVV10 single point with independent-particle optics (58 atoms, 36 k-points, 1 k-point for the optics, 74 empty bands): 48 s on 16 vCPUs (AMD EPYC).", "Together these used 53 vCPU-minutes."]}}